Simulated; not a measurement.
{"formula": "W3MoS8", "space_group": "P-6m2", "property": "band gap", "method": {"name": "HSE06, without phonons or spin–orbit coupling, but for the values that name the coupling", "program": "dft", "known_error": "In our tests on 150 semiconductors to which it gave 1 to 4 eV, HSE06 missed the measured gap by 0.3 eV on average, and was up to about 1 eV too narrow in ionic ones."}, "notes": ["The change that spin–orbit coupling makes to the gap is from HSE06 made self-consistent with it."], "structure": {"cell": {"a": 3.171, "c": 24.954}, "sites": [["W", "1a", 0, 0, 0], ["W", "2h", "1/3", "2/3", 0.2503], ["Mo", "1b", 0, 0, 0.5], ["S", "2g", 0, 0, 0.1877], ["S", "2g", 0, 0, 0.3129], ["S", "2h", "1/3", "2/3", 0.0626], ["S", "2h", "1/3", "2/3", 0.4376]], "relaxed_in": "r²SCAN+rVV10", "starting_structure": "an ordered model of a disordered alloy, made by putting other elements into a structure from the Materials Project or the Crystallography Open Database and relaxing it with the learned potential PET-OMat"}, "values": {"band_gap_eV": 1.31, "gap_type": "indirect", "valence_top_at": "Γ", "conduction_bottom_at": "K", "least_direct_gap_eV": 1.87, "least_direct_gap_at": "K", "band_gap_with_spin_orbit_eV": 1.28, "least_direct_gap_with_spin_orbit_eV": 1.65}, "measured": ["Measured on Mo0.25W0.75S2 (alloy, P63/mmc): band gap 2.27 eV (1 layer, 300 K, scanning tunnelling spectroscopy).", "Measured on Mo0.25W0.75S2 (alloy, P63/mmc): optical gap 1.9 eV (1 layer, reflectance contrast at room temperature)."], "ground_state": {"method": "r²SCAN+rVV10", "program": "dft", "energy_above_hull_meV_per_atom": 0, "band_gap_eV": 0.95, "band_gap_with_spin_orbit_eV": 0.93, "magnetic_order": "none"}, "run_times": {"this_property": ["HSE06 single point with band energies (12 atoms, 162 k-points, bands at 1 k-point): 44 s on 16 vCPUs (AMD EPYC).", "HSE06 single point (12 atoms, 162 k-points): 64 s on 16 vCPUs (AMD EPYC).", "HSE06 single point (12 atoms, 27 k-points): 10 s on 16 vCPUs (AMD EPYC).", "HSE06+SOC single point (12 atoms, 27 k-points): 46 s on 16 vCPUs (AMD EPYC).", "Together these used 44 vCPU-minutes."]}}